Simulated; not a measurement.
{"formula": "Cr2B", "space_group": "I4/mcm", "property": "Bader charges", "method": {"name": "r²SCAN, with Bader's analysis of the density", "program": "our DFT code", "known_error": "In our tests on over 100 crystals, our DFT code's and VASP's mean charges of an element differed by 0.01 e in the median, and by about 0.3 e at most, in perchlorates, where our DFT code's match a calculation with all the electrons."}, "notes": ["A Bader charge is not an oxidation state: in a salt it's usually smaller, and in an alloy it also counts how the atoms share the space.", "Our own script averages the atoms' charges, and gives any maximum of the density on a bond between two like atoms of a non-metal or metalloid to those atoms.", "Electrons between the atoms, as in an electride, count as an atom's unless the density has a maximum there.", "The remaining notes are on the crystal's structure and ground state.", "A real form can lie above another if it is made at high pressure or temperature. DFT can also misrank two forms, as r²SCAN puts rutile above anatase, and hcp Co above bcc.", "r²SCAN puts the magnetic metals Cr, Fe and Co too low in energy beside many of their compounds, so one that has been made can seem unstable, most of all where that element is among its competing phases."], "structure": {"cell": {"a": 5.108, "c": 4.245}, "sites": [["Cr", "8h", 0.1659, 0.6659, 0], ["B", "4a", 0, 0, 0.25]], "relaxed_in": "r²SCAN", "starting_structure": "a measured one from the Crystallography Open Database"}, "values": {"mean_charges_e": {"Cr": 0.55, "B": -1.11}, "mean_basin_volumes_Å3": {"Cr": 9.5, "B": 8.7}}, "ground_state": {"method": "r²SCAN", "program": "our DFT code", "energy_above_hull_meV_per_atom": 66, "magnetic_order": "none"}, "notes_on_the_results": {"notes": ["The remaining notes are on the crystal's structure and ground state.", "Another structure of this formula, one from the Materials Project in space group Fddd, lies 7 meV per atom below the crystal."]}, "run_times": {"this_property": ["Our DFT code, r²SCAN single point with Bader charges (6 atoms, 12×12×12 k-mesh): 9 s on 4 vCPUs (AMD EPYC)."]}}